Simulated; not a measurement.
{"formula": "Y2Cu2Al", "space_group": "Immm", "property": "magnetic moments under pressure", "method": {"name": "r²SCAN, from cells of slightly less and more volume with the shape and atoms relaxed, at 0 K", "program": "dft", "known_error": "In our tests of r²SCAN on three strongly magnetic metals, the net moment's fall with pressure was within 12% of the measured one in two of them, but three times too small in YFe₂, and in 29 crystals whose d ln m/d ln V was 1 or more, another meta-GGA found no magnetic order in half, and typically differed by a factor of two in the rest."}, "caution": "The crystal's structure or ground state is in some doubt; see the notes after the results.", "structure": {"cell": {"a": 4.195, "b": 5.526, "c": 8.614}, "sites": [["Y", "4i", 0, 0, 0.2995], ["Cu", "4g", 0, 0.2681, 0], ["Al", "2b", 0, 0.5, 0.5]], "relaxed_in": "r²SCAN", "starting_structure": "a calculated one from the Alexandria database"}, "values": {"log_moment_slope_with_log_volume": 1.35, "hydrostatic_bulk_modulus_GPa": 82.8}, "ground_state": {"method": "r²SCAN", "program": "dft", "energy_above_hull_meV_per_atom": 11, "magnetic_order": "ferromagnetic", "kind_of_order_is_decided_in_this_method": false}, "notes_on_the_results": {"notes": ["With 2% less and more volume (steps of 0.02 in ln V), and the shape and atoms relaxed, in the same magnetic order, the pressure changes by +1.72 and −1.59 GPa, which is a bulk modulus of 82.8 GPa. Each 1% of volume changes a by 0.25%, b by 0.35% and c by 0.40%.", "The integral of the spin density's size, which is 0.10 μB per atom, changes by −2.68% when squeezed and by +2.71% when stretched, so d ln m/d ln V is 1.35. The net moment changes by −0.010 and +0.010 μB per formula unit.", "The remaining notes are on the crystal's structure and ground state.", "The magnetic order is undecided, since the lowest states are too close to rank with confidence. DFT often gives a metal weak moments that the real one lacks, so this one's may not be real."]}, "run_times": {"this_property": ["r²SCAN relaxation in a fixed cell, 6 runs (5 atoms, 864 k-points, spin-polarised): from 16 s (2 steps) to 21 s (3 steps) on 16 vCPUs (AMD EPYC), summing to 1.8 min."]}}